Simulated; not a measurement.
{"formula": "DyCu3Mn4O12", "space_group": "Im-3", "property": "plasma frequency and Fermi velocity", "method": {"name": "r²SCAN+U (U = 3 eV on Cu and 1.7 eV on Mn)", "program": "Our DFT code and BoltzTraP2 26.3.1", "known_error": "In our tests on 28 metals, its plasma frequencies missed the measured ones by 13% in the median and were mostly too high, most of all in the magnets Fe and FeSn, at 1.7 and 2.6 times the measured."}, "notes": ["BoltzTraP2 interpolated the bands from 76 irreducible k-points. The sums over the Fermi surface are at 300 K, without spin–orbit coupling. The plasma frequency is Drude's, unscreened. All electrons are taken to have one mean free path λ, which isn't calculated. Correlations that make electrons heavier are left out.", "These figures depend on the U, and this method can leave a real Mott insulator metallic.", "These are the figures of the magnetic order that is given, and can change much with that order.", "The remaining notes are on the crystal's structure and ground state.", "Dy is calculated as trivalent, with its 4f electrons held in the core, so their moment and levels are left out. Its PAW file is pslibrary's, regenerated with an added f projector that was set by agreement with VASP.", "r²SCAN+U can choose the wrong magnetic order, or give one to a crystal that really has none."], "caution": "The crystal's structure or ground state is in some doubt; see the notes after the results.", "values": {"plasma_frequency_eV": 2.04, "rms_fermi_velocity_1e5_m_per_s": 3.35, "resistivity_times_mean_free_path_1e-16_ohm_m2": 41.9, "spin_polarisation_of_current_percent": 100}, "structure": {"cell": {"a": 7.256}, "sites": [["Dy", "2a", 0, 0, 0], ["Cu", "6b", 0, 0.5, 0.5], ["Mn", "8c", 0.25, 0.25, 0.25], ["O", "24g", 0, 0.178, 0.297]], "relaxed_in": "r²SCAN+U (U = 3 eV on Cu and 1.7 eV on Mn)", "starting_structure": "a calculated one from the Materials Project"}, "ground_state": {"method": "r²SCAN+U", "program": "our DFT code", "energy_above_hull_meV_per_atom": 4, "magnetic_order_without_4f_moments": "ferrimagnetic"}, "notes_on_the_results": {"notes": ["The mean plasma frequency is 2.04 eV for the majority spin and 0.00 eV for the minority spin, which add in squares. In these sums the two spins have 0.14 and 0.00 states per eV and atom. With one relaxation time, the current's spin polarisation is 100%, in favour of the majority spin.", "The remaining notes are on the crystal's structure and ground state.", "The ground state's Fermi level lies about 0.6 eV above a gap of about 0.4 eV, with 1 electron between them for every 20 atoms.", "The crystal comes out as a metal with its U, which suits insulators: a U favours moments, and an order of charges or orbitals that would open a gap can be missed."]}, "run_times": {"this_property": ["Our DFT code, r²SCAN+U single point with band energies, 3 runs (20 atoms, 8×8×8 k-mesh, spin-polarised): from 18 s (bands at 35 k-points) to 47 s (bands at 320 k-points) on 16 vCPUs (AMD EPYC), summing to 87 s.", "BoltzTraP2, band interpolation and Boltzmann transport, 2 runs (20 atoms, 5 bands): 2 s (35 irreducible k-points) and 2 s (76 irreducible k-points) on 4 vCPUs (AMD EPYC).", "Together these used 23 vCPU-minutes."]}}